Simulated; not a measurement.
{"formula": "Ba4GeSb", "space_group": "C2/c", "property": "orbital make-up of the electronic states", "method": {"name": "r²SCAN, with Löwdin's projections of the states", "program": "our DFT code", "known_error": "In our tests on 61 crystals, our DFT code and VASP agreed within 0.05 eV on a centre and 1 point on a share nine times in ten, but another choice of orbitals often changes a share by 10 to 60% of itself, and typically moves a centre by 0.1 eV, or by 0.3 for an early metal's d and 0.7 for a metal's p."}, "notes": ["Our DFT code projects the states on free atoms' orbitals, made orthogonal by Löwdin's method, and our own script averages over energy, so counts and shares are approximate.", "A shell's centre is the mean energy of the middle 80% of its filled states, over all its element's atoms, and its marks are the means around their 10% and 90% points. Its count includes its share of the bonds, so a formally empty shell has one too.", "Energies are from the Fermi level, and states are counted down to −17 eV. A shell may have gaps between its marks, so its centre is a mean and needn't be a level. Weight in a distant band can pull a mark far out, and the centre too.", "Densities of states are of both spins, and are converged to about 5%, except beside narrow peaks and in dips. Those at the Fermi level are averaged over about 0.1 eV, so beside a steep edge they take in its tail.", "The rest of the states lies in shells that aren't named, such as most elements' outer s, or in no orbital, as between the atoms. Most metals' empty p shells aren't projected on, so their neighbours' counts and shares take in part of that weight.", "The empty d shell of Ba is projected on for the shares, and not for the counts.", "The d shell of Ba is wide enough to take in part of the neighbours' states, so its weight at the Fermi level can be too high.", "These states are calculated without spin–orbit coupling, which would split Ba 5p and Sb 5p."], "caution": "The crystal's structure or ground state is in some doubt; see the notes after the results.", "structure": {"cell": {"a": 10.724, "b": 15.068, "c": 7.97, "beta": 123.88}, "sites": [["Ba", "8f", 0.1151, 0.1725, 0.0844], ["Ba", "8f", 0.2087, 0.4412, 0.2784], ["Ge", "4e", 0, 0.9993, 0.25], ["Sb", "4e", 0, 0.6355, 0.25]], "relaxed_in": "r²SCAN", "starting_structure": "a calculated one from the Alexandria database"}, "values": {"filled_shells": {"Ba 5p": {"electrons_per_atom": 6.0, "centre_eV": -14.61, "lower_mark_eV": -15.0, "upper_mark_eV": -14.4}, "Ge 4s": {"electrons_per_atom": 1.8, "centre_eV": -7.54, "lower_mark_eV": -7.8, "upper_mark_eV": -7.0}, "Ge 4p": {"electrons_per_atom": 4.2, "centre_eV": -1.32, "lower_mark_eV": -2.9, "upper_mark_eV": -0.7}, "Sb 5s": {"electrons_per_atom": 1.8, "centre_eV": -8.99, "lower_mark_eV": -9.1, "upper_mark_eV": -8.8}, "Sb 5p": {"electrons_per_atom": 4.9, "centre_eV": -2.25, "lower_mark_eV": -2.7, "upper_mark_eV": -1.5}}, "states_at_the_fermi_level_per_eV_per_atom": 0.47, "mean_states_per_eV_per_atom_in_ranges_from_the_fermi_level": {"−1.5 to 0 eV": 0.66, "−0.3 to 0 eV": 0.28, "0 to 0.3 eV": 0.68, "0 to 1.5 eV": 1.12}, "shares_at_the_fermi_level_percent": {"Ba 5d": 71, "Ge 4p": 10, "Sb 5p": 3, "Sb 5s": 1, "the rest": 15}, "states_at_the_fermi_level_per_eV_per_atom_of_its_element": {"Ba 5d": 0.51, "Ge 4s": 0.01, "Ge 4p": 0.3, "Sb 5s": 0.017, "Sb 5p": 0.072}}, "ground_state": {"method": "r²SCAN", "program": "our DFT code", "energy_above_hull_meV_per_atom": 71, "magnetic_order": "ferromagnetic"}, "notes_on_the_results": {"notes": ["Within 1.5 eV of the Fermi level the density of states, per eV and atom and averaged over about 0.1 eV, is highest (2.00) at −1.20 eV. It stays above half of that from −1.38 to −1.07 eV. Within 1.5 eV of the Fermi level it is lowest (0.23) at −0.25 eV.", "The remaining notes are on the crystal's structure and ground state.", "DFT often gives a metal weak moments that the real one lacks, so this one's may not be real."]}, "run_times": {"this_property": ["Our DFT code, r²SCAN single point with density of states, 2 runs (12 atoms, 5×5×5 k-mesh, 10×10×10 k-mesh for the density of states, spin-polarised): 4.9 to 5.0 min each on 16 vCPUs (Intel Xeon).", "Of these, the runs added for the analysis of the shells (methods run: r²SCAN) used 79 vCPU-minutes.", "Of these, the runs added for the analysis of the Fermi level (methods run: r²SCAN) used 79 vCPU-minutes.", "A calculation may also rest on runs that weren't added for it."]}}